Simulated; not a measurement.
{"formula": "SrO2", "space_group": "Immm", "property": "lattice thermal conductivity", "of": {"temperature_K": 300}, "method": {"name": "harmonic phonons by finite displacements in r²SCAN", "program": "Our DFT code for the forces and phonopy 4.13 for the interpolation, with our own scripts for the force constants and sums", "known_error": "In our tests of r²SCAN, 11 of 136 crystals with a measured structure had an imaginary mode, and in 7 crystals whose lowest mode was at 20i to 73i cm⁻¹, VASP's lay within 9 cm⁻¹ of it."}, "notes": ["Wavevectors q are in the reciprocal axes of the conventional cell.", "The remaining notes are on the crystal's structure and ground state.", "The gap in r²SCAN is typically 20 to 30% too narrow, by our tests."], "caution": "The crystal's structure or ground state is in some doubt; see the notes after the results.", "values": {"conductivity_W_per_m_K": null}, "structure": {"cell": {"a": 4.235, "b": 4.402, "c": 4.895}, "sites": [["Sr", "2a", 0, 0, 0], ["O", "4h", 0, 0.17, 0.5]], "relaxed_in": "r²SCAN", "starting_structure": "a calculated one from the Alexandria database"}, "ground_state": {"method": "r²SCAN", "program": "our DFT code", "energy_above_hull_meV_per_atom": 23, "magnetic_order": "none"}, "notes_on_the_results": {"notes": ["No conductivity was calculated, since the Boltzmann equation needs every phonon to be real.", "There are imaginary modes at 1 of the 18 wavevectors that were calculated. The lowest calculated mode is 14i cm⁻¹ at q = (1/2, 0, 0). It has 55% of its kinetic energy on Sr and 45% on O. O moves furthest. So the crystal would probably distort at 0 K, unless zero-point motion prevents it. Heat can make such a structure stable, which harmonic phonons can't show. The interpolation between the waves goes down to 35i cm⁻¹, which may be its own error.", "The remaining notes are on the crystal's structure and ground state.", "The crystal lies 23 meV per atom above another structure of this formula, one from OQMD in space group C2/c.", "Another structure of this formula, a measured one (COD 1010114) in space group I4/mmm, lies 13 meV per atom below the crystal."]}, "run_times": {"this_property": ["Our DFT code, r²SCAN single point, 60 runs: from 6 s (3 atoms, 8×8×8 k-mesh) to 25 s (12 atoms, 128 k-points) on 4 vCPUs (AMD EPYC), summing to 18 min.", "Our DFT code, r²SCAN DFPT permittivity and Born charges with their ground state (3 atoms, 7×7×7 k-mesh, further k-points of its own for the field's response): 14 s on 4 vCPUs (AMD EPYC).", "phonopy, phonon spectrum and thermal properties from given force constants (3 atoms): 4 s on 4 vCPUs (AMD EPYC).", "phonopy, phonon density of states from given force constants (3 atoms): 3 s on 4 vCPUs (AMD EPYC).", "Together these used 75 vCPU-minutes."]}}